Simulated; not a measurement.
{"formula": "C20H22O6", "space_group": "C2", "property": "effective masses", "method": {"name": "r²SCAN+rVV10 without spin–orbit coupling or phonons, as the bare bands' conductivity masses, averaged over each edge's carriers at 300 K", "program": "The DFT code and BoltzTraP2 26.3.1"}, "notes": ["A carrier's mass is the harmonic mean over directions.", "The distance to the next band is the least at one k-point, among the states within 0.1 eV of the edge.", "A density-of-states mass gives the effective density of states at 300 K, and can lie under the conductivity mass where a band isn't parabolic.", "Values are capped at 50 mₑ. A heavier mass is only rough, and the interpolation's noise can make it far too light.", "Coordinates of k are in the reciprocal axes of the conventional cell.", "The remaining notes are on the crystal's structure and ground state.", "In a crystal of molecules, the gap in r²SCAN+rVV10 was typically 35 to 45% narrower than by G₀W₀ in our tests."], "caution": "Some of these results are doubtful; see the notes after them.", "values": {"electron_mass_mₑ": 1.9, "electron_masses_by_direction_mₑ": {"along b": 1.0, "at 4° from c": 2.1, "at 4° from the normal to the bc plane": 6.9}, "electron_density_of_states_mass_mₑ": 2.1, "effective_density_of_conduction_states_at_300_K_per_cm3": 7.5e+19, "conduction_bottom_at": "zone-boundary point k = (1, 0, 0)", "distance_to_the_next_conduction_band_eV": 0.35, "hole_mass_mₑ": "over 50", "hole_masses_by_direction_mₑ": {"along b": 42, "at 17° from the normal to the ab plane": "over 50", "at 17° from a": "over 50"}, "hole_density_of_states_mass_mₑ": 27, "effective_density_of_valence_states_at_300_K_per_cm3": 3.5e+21, "valence_top_at": "near k = (1, 0.42, −0.5)", "distance_to_the_next_valence_band_eV": 0.02}, "structure": {"cell": {"a": 17.05, "b": 4.805, "c": 9.806, "beta": 93.78}, "sites": [["C", "4c", 0.0062, 0, 0.4243], ["C", "4c", 0.058, 0.0857, 0.8116], ["C", "4c", 0.0636, 0.268, 0.2581], ["C", "4c", 0.0713, 0.9972, 0.6651], ["C", "4c", 0.1222, 0.4942, 0.2365], ["C", "4c", 0.1348, 0.5839, 0.1044], ["C", "4c", 0.1668, 0.6061, 0.3474], ["C", "4c", 0.1923, 0.7825, 0.0842], ["C", "4c", 0.2236, 0.8061, 0.3267], ["C", "4c", 0.237, 0.893, 0.1951], ["H", "4c", 0.0298, 0.9146, 0.8647], ["H", "4c", 0.0397, 0.8124, 0.4016], ["H", "4c", 0.0696, 0.601, 0.7065], ["H", "4c", 0.0847, 0.069, 0.2183], ["H", "4c", 0.1139, 0.1351, 0.8667], ["H", "4c", 0.0989, 0.5006, 0.0184], ["H", "4c", 0.1131, 0.1388, 0.6216], ["H", "4c", 0.1548, 0.5425, 0.4497], ["H", "4c", 0.2025, 0.8528, -0.0181], ["H", "4c", 0.2185, 0.5494, 0.8191], ["H", "4c", 0.2431, 0.3966, 0.5865], ["O", "4c", 0.0096, 0.3289, 0.8151], ["O", "4c", 0.052, 0.2411, 0.3971], ["O", "4c", 0.1061, 0.7291, 0.6666]], "relaxed_in": "r²SCAN+rVV10", "starting_structure": "a measured one from the Crystallography Open Database"}, "ground_state": {"method": "r²SCAN+rVV10", "program": "dft", "energy_above_hull_meV_per_atom": 214, "magnetic_order": "none"}, "notes_on_the_results": {"notes": ["The valence band comes within 0.02 eV of its top at the zone-boundary point k = (1, 0, 0) too.", "Holes, whose edge lies at a point near k = (1, 0.42, −0.5): 41.9 mₑ along b, 72 at 17° from the normal to the ab plane and 150 at 17° from a, with a harmonic mean of 68. Their band comes within 0.02 eV of that edge at the zone-boundary point k = (1, 0, 0), where the gap counts as direct. Their density-of-states mass, with all bands and valleys, is 26.7 mₑ. At the edge's own wavevector, the next band lies 0.09 eV lower. Among the states within 0.1 eV of the edge, that vertical distance falls to about 0.02 eV.", "HSE06 puts the valence top at zone-boundary point k = (0.5, 0.5, 0), so the holes' masses may differ from these.", "The remaining notes are on the crystal's structure and ground state.", "Its volume ends 6% smaller than in the measured structure from which it began. The calculation leaves out thermal and zero-point expansion."], "on_the_method": {"known_error": "We have no test on crystals of molecules or on bands as narrow as its holes', whose masses depend strongly on the functional, and whose real carriers often hop as small polarons."}}, "run_times": {"this_property": ["r²SCAN+rVV10 single point with band energies, 6 runs (48 atoms, 24 k-points): from 6 s (bands at 1 k-point) to 59 s (bands at 320 k-points) on 16 vCPUs (AMD EPYC), summing to 3.2 min.", "BoltzTraP2, band interpolation and Boltzmann transport (48 atoms, 6 bands, 547 irreducible k-points): 6 s on 4 vCPUs (AMD EPYC).", "Together these used 52 vCPU-minutes."]}}